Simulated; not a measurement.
{"formula": "CeB12H12", "space_group": "P31c", "property": "Bader charges", "method": {"name": "r²SCAN, with Bader's analysis of the density", "program": "our DFT code", "known_error": "In our tests on over 100 crystals, our DFT code's and VASP's mean charges of an element differed by 0.01 e in the median, and by about 0.3 e at most, in perchlorates, where our DFT code's match a calculation with all the electrons."}, "notes": ["Sites are numbered by element in the order of the structure's list, and are given only where an element's atoms differ by 0.05 e or more.", "A Bader charge is not an oxidation state: in a salt it's usually smaller, and in an alloy it also counts how the atoms share the space.", "Our own script averages the atoms' charges, and gives any maximum of the density on a bond between two like atoms of a non-metal or metalloid to those atoms.", "The remaining notes are on the crystal's structure and ground state.", "r²SCAN leaves the 4f electron of trivalent Ce at the Fermi level, which can make an insulator a metal. A partly filled 4f shell has several states in r²SCAN, and a calculation can end in one that is up to 0.1 eV per atom above the lowest.", "Beside the open 4f shell of trivalent Ce, Eu or Yb, the gap in r²SCAN usually opens at the 4f levels, and was 4 to 8 times too narrow in our tests on five oxides.", "r²SCAN can choose the wrong magnetic order, or give one to a crystal that really has none."], "caution": "Some of these results are doubtful; see the notes after them.", "structure": {"cell": {"a": 7.023, "c": 11.398}, "sites": [["Ce", "2b", "1/3", "2/3", -0.0029], ["B", "6c", 0.0716, 0.4713, 0.3422], ["B", "6c", 0.136, 0.7323, 0.3982], ["B", "6c", 0.1718, 0.5445, 0.487], ["B", "6c", 0.2127, 0.7083, 0.2528], ["H", "6c", -0.0024, 0.7786, 0.4205], ["H", "6c", 0.0613, 0.458, 0.5721], ["H", "6c", 0.1134, 0.447, 0.8174], ["H", "6c", 0.1261, 0.7395, 0.1697]], "relaxed_in": "r²SCAN", "starting_structure": "a guess, made by putting other elements into another crystal's structure, and relaxing or resizing it with learned potentials"}, "values": {"mean_charges_e": null}, "ground_state": {"method": "r²SCAN", "program": "our DFT code", "energy_above_hull_meV_per_atom": 0, "magnetic_order": "ferromagnetic", "kind_of_order_is_decided_in_this_method": false}, "notes_on_the_results": {"notes": ["A run for this analysis departs from the ground state's: a moment differs by 3.19 μB. So one of the two isn't converged, or they are in different states. For that reason its figures, which follow, don't count as the crystal's values.", "Bader charges, in e, as each element's mean: Ce +1.70, B +0.49 and H −0.63.", "Where an element's atoms differ, their charges by site are: B1 +0.47, B2 +0.54, B3 +0.47 and B4 +0.48.", "The atoms' regions have mean volumes, in Å³, of: Ce 22.0, B 6.5 and H 10.5. They leave out 7% of the cell, where the density is under 0.001 electrons per bohr³.", "The remaining notes are on the crystal's structure and ground state.", "The magnetic order is undecided, since an order that lay near or below parallel spins in rougher runs has no final run on this structure.", "A distortion to a lower symmetry shifts atoms by up to 0.04 Å, which is averaged out in the structure that is given."]}, "run_times": {"this_property": ["Our DFT code, r²SCAN single point with Bader charges, with its SCF unconverged (100 atoms, 48 k-points, spin-polarised): 30 min on 16 vCPUs (Intel Xeon).", "Our DFT code, r²SCAN single point with Bader charges (100 atoms, 48 k-points, spin-polarised): 27 min on 32 vCPUs (Intel Xeon).", "Together these used 22 vCPU-hours."]}}